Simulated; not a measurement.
{"formula": "DyCo2Si2", "space_group": "I4/mmm", "property": "electric field gradients and quadrupole couplings", "method": {"name": "r²SCAN", "program": "our DFT code", "known_error": "In our tests on 74 crystals, 83 quadrupole couplings of various elements lay typically 10% from the measured ones, and within 25% four times in five, though small ones can be far off."}, "notes": ["The gradients are for atoms at rest. Vzz is the tensor's principal value of largest size. A coupling is the size of eQVzz/h, for the isotope's tabulated quadrupole moment Q (Stone, IAEA, INDC(NDS)-0833, 2021).", "In our tests on five metals of lanthanides with 4f in the core, each relaxed in both codes, our DFT code's and VASP's gradients at atoms other than the lanthanide and Pt differed by up to a quarter, and small ones and their asymmetries by more.", "Any hyperfine field from the 4f moments of Dy is left out.", "The remaining notes are on the crystal's structure and ground state.", "Dy is calculated as trivalent, with its 4f electrons held in the core, so their moment and levels are left out. Its PAW file is pslibrary's, regenerated with an added f projector that was set by agreement with VASP."], "caution": "Some of these results are doubtful; see the notes after them.", "values": {"sites": {"Dy": {"Vzz_1e21_V_per_m2": null}, "Co": {"Vzz_1e21_V_per_m2": -3.79, "asymmetry": 0.0, "Vzz_axis": "along c", "isotope": "59Co", "quadrupole_coupling_size_MHz": 38.5, "highest_NQR_line_MHz": 8.25}, "Si": {"Vzz_1e21_V_per_m2": 2.08, "asymmetry": 0.0}}}, "structure": {"cell": {"a": 3.846, "c": 9.709}, "sites": [["Dy", "2a", 0, 0, 0], ["Co", "4d", 0, 0.5, 0.25], ["Si", "4e", 0, 0, 0.3707]], "relaxed_in": "r²SCAN", "starting_structure": "a measured one from the Crystallography Open Database"}, "ground_state": {"method": "r²SCAN", "program": "our DFT code", "energy_above_hull_meV_per_atom": 0, "magnetic_order_without_4f_moments": "none"}, "notes_on_the_results": {"notes": ["In 10²¹ V/m², Vzz comes out as −4.99 (asymmetry 0.00) at Dy. That isn't given as a value, since the 4f electrons are frozen as a round shell, which leaves out their own gradient.", "By Löwdin's projections, Co's d orbitals hold 8.00 electrons, and dxy + dx²−y² − (dxz + dyz)/2 − dz² is −0.15, with z along the axis of Vzz. These counts move charge from anions to cations, so they compare only between sites with like neighbours, and to about 0.03 electron. A positive imbalance makes Vzz more positive, but uneven p orbitals, which aren't counted, often outweigh it.", "At Si, a coarser mesh of k-points may change the gradient by up to a quarter, or by 0.04 × 10²¹ V/m² where it is small."]}, "run_times": {"this_property": ["Our DFT code, r²SCAN single point with electric field gradients, 2 runs (5 atoms): 19 s (3,087 k-points) and 28 s (5,400 k-points) on 4 vCPUs (AMD EPYC).", "Our DFT code, r²SCAN single point (5 atoms, 1,200 k-points): 9 s on 4 vCPUs (AMD EPYC).", "Together these used 3.7 vCPU-minutes."]}}